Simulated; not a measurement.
{"formula": "Bi3ScSe6", "space_group": "P2_1/m", "property": "refractive index and optical absorption", "method": {"name": "r²SCAN+rVV10 by independent particles, moved to HSE06's gap, without excitons, local fields, phonons or spin–orbit coupling", "program": "dft", "known_error": "In our test on PbTe, whose gap spin–orbit coupling nearly closes, this method falsely made it a solar cell of 28% efficiency."}, "notes": ["If p, d or f levels of Bi form a band edge, spin–orbit coupling mixes them, which can brighten a weak or forbidden transition, though not one that parity forbids, and can shrink the spread between polarisations.", "The onsets share the error of HSE06's gap. In our tests on 56 compounds of Tl, Pb or Bi, HSE06 without spin–orbit coupling missed the measured gap by 0.5 eV on average, and was usually too wide.", "Coordinates of k are in the reciprocal axes of the conventional cell.", "The remaining notes are on the crystal's structure and ground state.", "The ground state's band edges weren't searched for again with spin–orbit coupling, so its gap with that may be too wide. The ground state's two gaps alone don't show whether spin–orbit coupling has inverted the bands.", "Without spin–orbit coupling, the gap in r²SCAN+rVV10 of a compound of Pb, Bi or Po can be far wider than the real one, as it is in PbTe and Bi₂Te₃.", "With spin–orbit coupling a gap in r²SCAN+rVV10 is usually too narrow, unless the bands are inverted, so it needn't be nearer the real one than the gap without."], "caution": "Some of these results are doubtful; see the notes after them.", "values": {"refractive_index_at_long_wavelengths": 3.67, "electronic_permittivity": 13.5, "refractive_index_at_589_nm": 4.88, "refractive_index_at_589_nm_by_polarisation": {"at 27° from c": 4.63, "along b": 4.7, "at 11° from a": 5.28}, "birefringence_at_long_wavelengths": 0.224, "birefringence_at_589_nm": 0.654, "abbe_number": null, "onset_of_direct_absorption_at_1_per_μm_eV": 1.45, "onset_above_band_gap_eV": 0.28, "onset_of_direct_absorption_at_10_per_μm_eV": 2.05, "direct_absorption_at_589_nm_per_μm": 14, "efficiency_of_an_ideal_solar_cell_0.5_μm_thick_by_direct_absorption_percent": 23.5}, "structure": {"cell": {"a": 11.998, "b": 4.002, "c": 11.853, "beta": 106.01}, "sites": [["Bi", "2e", 0.018, 0.25, 0.3062], ["Bi", "2e", 0.4102, 0.25, 0.8518], ["Bi", "2e", 0.6626, 0.25, 0.5791], ["Sc", "2e", 0.8193, 0.25, 0.9659], ["Se", "2e", 0.0402, 0.25, 0.9043], ["Se", "2e", 0.2102, 0.25, 0.2216], ["Se", "2e", 0.3768, 0.25, 0.0726], ["Se", "2e", 0.4082, 0.25, 0.5886], ["Se", "2e", 0.7534, 0.25, 0.1869], ["Se", "2e", 0.8786, 0.25, 0.5279]], "relaxed_in": "r²SCAN+rVV10", "starting_structure": "a calculated one from the Alexandria database"}, "ground_state": {"method": "r²SCAN+rVV10", "program": "dft", "energy_above_hull_meV_per_atom": 85, "magnetic_order": "none"}, "notes_on_the_results": {"notes": ["Spin–orbit coupling takes much of HSE06's gap, so this spectrum, which lacks it, may be far from the real one.", "Every transition is moved up by 0.30 eV, which makes the least direct gap 1.43 eV, as in HSE06. The band gap in HSE06 is 1.17 eV, and without phonons nothing is absorbed between the two.", "The transition across r²SCAN+rVV10's least direct gap, at a point near k = (0.5, 0.05, −0.5), is weak: its Kane energy 2|p|²/m is 0.07 eV, as a mean over polarisations. The first transition at that point whose mean Kane energy is 1 eV or more lies 0.66 eV higher.", "Some polarisation reaches 1 per μm at 1.43 eV, and at 1.66 eV all of them do, a spread of 0.23 eV. The first polarisation lies at 45° from a and the last at 3° from c, 64° apart.", "Up to 8 eV, the mean ε₂, smoothed by 0.1 eV, has a peak of 23 at 3.1 eV.", "Light of 589 nm lies above the direct gap, so the index there is the real part of a complex one, which we haven't tested and which can change fast with the wavelength. The mean index rises by 0.4855 from 656 to 486 nm, for an Abbe number of 8.0, which doesn't count, since the crystal absorbs at or near those wavelengths.", "Sunlight (AM1.5G) offers 41.4 mA/cm² above the band gap of 1.17 eV, of which a film 500 nm thick on a mirror, with no reflection at its front, absorbs 29.4 by direct transitions. With only the radiative loss of a perfect absorber with that gap, a film's efficiency would be 23.5%.", "Spin–orbit coupling, which is left out, narrows the least direct gap by 0.64 eV, and may move the onsets by as much. A solar cell's efficiency could be far from this one."]}, "run_times": {"this_property": ["HSE06 single point with band energies (20 atoms, 36 k-points, bands at 10 k-points): 69 s on 32 vCPUs (AMD EPYC).", "r²SCAN+rVV10 single point with independent-particle optics, 2 runs (20 atoms, 36 k-points): 33 s (1 k-point for the optics, 41 empty bands) and 13 min (108 empty bands, k·p interpolation between the k-points) on 16 vCPUs (AMD EPYC).", "Together these used 4.4 vCPU-hours."]}}